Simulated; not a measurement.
{"formula": "VFe2AlB4", "space_group": "Pmmm", "property": "plasma frequency and Fermi velocity", "method": {"name": "r²SCAN", "program": "The DFT code and BoltzTraP2 26.3.1", "known_error": "In our tests on 28 metals, its plasma frequencies missed the measured ones by 13% in the median and were mostly too high, most of all in the magnets Fe and FeSn, at 1.7 and 2.6 times the measured."}, "notes": ["BoltzTraP2 interpolated the bands from 674 irreducible k-points. The sums over the Fermi surface are at 300 K, without spin–orbit coupling. The plasma frequency is Drude's, unscreened. All electrons are taken to have one mean free path λ, which isn't calculated. Correlations that make electrons heavier are left out.", "These are the figures of the magnetic order that is given, and can change much with that order.", "The remaining notes are on the crystal's structure and ground state.", "r²SCAN puts the magnetic metals Cr, Fe and Co too low in energy beside many of their compounds, so one that has been made can seem unstable, most of all where that element is among its competing phases.", "r²SCAN can give a metal moments that are too large, or that the real one lacks, and can choose the wrong order."], "structure": {"cell": {"a": 2.929, "b": 2.929, "c": 8.005}, "sites": [["V", "1a", 0, 0, 0], ["Fe", "2r", 0, 0.5, 0.2996], ["Al", "1d", 0.5, 0, 0.5], ["B", "2s", 0.5, 0, 0.2232], ["B", "2t", 0.5, 0.5, 0.1088]], "relaxed_in": "r²SCAN", "starting_structure": "a calculated one, made by putting other elements into a structure from the Materials Project or the Crystallography Open Database and relaxing it with the learned potential PET-OMat"}, "values": {"plasma_frequency_eV": 2.72, "rms_fermi_velocity_1e5_m_per_s": 3.37, "resistivity_times_mean_free_path_1e-16_ohm_m2": 24.4, "lowest_plasma_frequency_eV": 0.9, "highest_plasma_frequency_eV": 3.45, "resistivity_times_mean_free_path_along_best_axis_1e-16_ohm_m2": 16.4, "resistivity_times_mean_free_path_along_worst_axis_1e-16_ohm_m2": 174}, "ground_state": {"method": "r²SCAN", "program": "dft", "energy_above_hull_meV_per_atom": 3, "magnetic_order": "antiferromagnetic"}, "notes_on_the_results": {"notes": ["The plasma frequency is 3.45 eV along a, 3.09 along b and 0.90 along c, with a root mean square of 2.72. On their own k-mesh, these sums have 0.21 states per eV and atom at the Fermi level.", "The resistivity times λ is 16.4 × 10⁻¹⁶ Ω m² along a, 17.8 along b and 174 along c, with a harmonic mean of 24.4."]}, "run_times": {"this_property": ["r²SCAN single point with band energies, 5 runs (16 atoms, 676 k-points, spin-polarised): from 20 s (bands at 108 k-points) to 38 s (bands at 674 k-points) on 16 vCPUs (AMD EPYC), summing to 2.5 min.", "BoltzTraP2, band interpolation and Boltzmann transport, 3 runs (16 atoms, 10 bands): from 5 s (108 irreducible k-points) to 8 s (674 irreducible k-points) on 4 vCPUs (AMD EPYC), summing to 18 s.", "Together these used 40 vCPU-minutes."]}}